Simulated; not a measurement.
{"formula": "Sr3Pd2As3", "space_group": "Cmcm", "property": "optical response and colour of a metal", "method": {"name": "r²SCAN+rVV10", "program": "dft", "known_error": "In our tests on 21 metals, its reflectance near 633 nm missed the measured one by 4 percentage points in the median, but by 19 to 28 in copper, TiN and AuAl₂, and in an earlier test by 38 in VN."}, "notes": ["The spectrum is that of independent particles, without local fields or spin–orbit coupling. The free electrons' damping isn't calculated, but taken as 0.1 eV. The transitions between bands are smeared by 0.1 eV, and their lifetimes, which would smooth peaks and dips, are left out.", "A reflectance is a flat surface's at normal incidence, and the colour is that of its mirror reflection in daylight. They and ε are means over polarisations. The film is free-standing and has that mean ε, and the sunlight is AM1.5G. The sphere is far smaller than the wavelength, and a value for a range is a mean over photon energy.", "The lowest plasmon is taken as the first energy at which ε₁ rises through zero with an ε₂ under 2, or under 5 if that zero is sharp. The strongest peak of energy loss can lie far higher. Over 8 eV ε₁ often grazes zero, so the plasmon can be many eV wide, and another zero could have counted. Its energy hasn't been tested against measurement."], "values": {"unscreened_plasma_energy_of_free_electrons_eV": 2.24, "least_unscreened_plasma_energy_over_polarisations_eV": 1.05, "polarisation_of_plasmon_and_onset": "along a", "lowest_plasmon_eV": 13.42, "interband_onset_eV": null, "reflectance_percent": {"450 nm": 39, "550 nm": 43, "633 nm": 38, "650 nm": 37}, "permittivity_at_633_nm": {"ε1": 11, "ε2": 10}, "interband_ε2": {"0.5 eV": 17, "0.75 eV": 5.3, "1 eV": 4.5, "1.25 eV": 5.2, "1.5 eV": 6.4, "2 eV": 11, "3 eV": 10, "5 eV": 6.0}, "colour_CIELAB": {"L*": 70, "a*": -2, "b*": 3, "C*": 3}, "sunlight_absorbed_by_an_opaque_piece_percent": 61, "daylight_through_a_10_nm_film_percent": 33, "width_of_hyperbolic_range_eV": 0.73, "absorption_of_a_small_sphere_in_water_um2_per_um3": {"400 to 700 nm": 14, "700 to 1350 nm": 6.3}, "mean_interband_ε2_from_800_to_2500_nm": 6.1}, "structure": {"cell": {"a": 4.333, "b": 11.256, "c": 15.919}, "sites": [["Sr", "4c", 0, 0.0686, 0.25], ["Sr", "8f", 0, 0.3575, 0.0934], ["Pd", "8f", 0, 0.3544, 0.6204], ["As", "4c", 0, 0.7808, 0.25], ["As", "8f", 0, 0.0808, 0.0534]], "relaxed_in": "r²SCAN+rVV10", "starting_structure": "a calculated one from the Alexandria database"}, "ground_state": {"method": "r²SCAN+rVV10", "program": "dft", "energy_above_hull_meV_per_atom": 25, "magnetic_order": "none"}, "notes_on_the_results": {"notes": ["The free electrons' plasma energy is 2.24 eV (3.4 along a, 1.0 along b and 1.6 along c). The plasmon is given for light polarised along a, where the crystal conducts best. That polarisation's ε₁ first rises through zero at 1.19 eV, but with an ε₂ of 3.0 that is too damped to count as a plasmon. With such a loss a zero counts only if its width is under a fifth of its energy, and this one's width is 0.25 eV, which depends on the assumed damping. The lowest zero that is sharp, or has little loss, is the plasmon at 13.42 eV.", "Up to 8 eV, the mean ε₂ of the transitions between bands has a local peak of 14 at 2.2 eV. For light polarised along a, the ε₂ of the transitions between bands is already over 1 at 0.3 eV, the lowest energy that is looked at, so no onset is given. A clear window, in which it stays under 1 just above the plasmon, is looked for only where the plasmon lies under 5 eV.", "At 633 nm, by axis, ε is 11 + 6.0i along a, 12 + 11i along b and 12 + 14i along c. Depending on the polarisation, it reflects 33% along a, 39% along b and 43% along c, a contrast of 10 points.", "Between 0.5 and 5 eV, a small sphere of it in water absorbs with its most prominent peak at 1.08 eV, where its cross-section for each volume is 13 μm² per μm³ and ε is −3.0 + 3.4i for the polarisation that absorbs most. By 5 eV that cross-section has risen further, to 51. The sphere's plasmon needs ε₁ near −3.5 and a small ε₂.", "From 0.33 eV to 1.06 eV the crystal is hyperbolic: ε₁ is negative for one polarisation and positive for another, and in both larger in size than ε₂. The loss matters least at 0.68 eV, where ε is −24 + 11i along a, 13 + 2.3i along b and 0.36 + 9.6i along c. Its lower end is set by the positive ε₁, and just beyond it ε is 5.4 + 6.0i along b. Its upper end is set by the negative ε₁, and just beyond it ε is −3.3 + 3.5i along a."]}, "run_times": {"this_property": ["r²SCAN+rVV10 single point with independent-particle optics (16 atoms, 160 k-points, 40-point k-mesh for the optics, 270 bands, k·p interpolation between the k-points): 5.2 min on 16 vCPUs (Intel Xeon)."]}}